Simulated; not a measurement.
{"formula": "BiInO3", "space_group": "Pnma", "property": "lattice thermal conductivity", "of": {"temperature_K": 600}, "method": {"name": "the phonons' Boltzmann equation with three-phonon, four-phonon and isotope scattering, and wave-like tunnelling between branches, on forces from r²SCAN", "program": "The DFT code, phono3py 4.13 and FourPhonon 1.3, with our own scripts for the force constants", "known_error": "In our tests near 300 K, some in PBEsol, crystals that were too anharmonic for this method or had imaginary modes came out at 0.3 to 4 times the measured value."}, "notes": ["The crystal is taken as perfectly ordered, and any mixing of its elements on one kind of site, as in a solid solution, would usually lower the conductivity, and greatly if their masses differ widely.", "Wavevectors q are in the reciprocal axes of the conventional cell.", "The vibrations are calculated without spin–orbit coupling, which can shift them with such heavy atoms.", "The remaining notes are on the crystal's structure and ground state.", "A real form can lie above another if it is made at high pressure or temperature. DFT can also misrank two forms, as r²SCAN puts rutile above anatase, and hcp Co above bcc.", "With spin–orbit coupling a gap in r²SCAN is usually too narrow, so it needn't be nearer the real one than the gap without."], "caution": "Some of these results are doubtful; see the notes after them.", "structure": {"cell": {"a": 6.038, "b": 8.125, "c": 5.6}, "sites": [["Bi", "4c", 0.0409, 0.25, 0.4881], ["In", "4a", 0, 0, 0], ["O", "4c", 0.4548, 0.25, 0.6327], ["O", "8d", 0.1842, 0.5576, 0.6701]], "relaxed_in": "r²SCAN", "starting_structure": "a calculated one from the Materials Project"}, "values": {"conductivity_W_per_m_K": null}, "ground_state": {"method": "r²SCAN", "program": "dft", "energy_above_hull_meV_per_atom": 36, "magnetic_order": "none"}, "notes_on_the_results": {"notes": ["The conductivity isn't settled, since at 600 K the calculated widths of its phonons are on average 10.8% of their frequencies, and we trust this perturbation theory only up to 8%. Without four-phonon scattering, whose calculated rates are unsure once they are so high, the mean width would be 6.9%. The fitted force constants give no imaginary phonon.", "The solution itself came to 1.53 W/(m K), as a mean over directions. That and the figures below may be far off, and count as no values. In our tests, crystals that were too anharmonic mostly came out at 0.4 to 0.9 times their measured conductivities, but CuI at 4 times. The force constants were fitted to the forces in 70 randomly displaced supercells, with Born charges found by perturbation theory with r²SCAN.", "By direction, the solution came to 1.44 W/(m K) along a, 1.61 along b and 1.55 along c.", "The heat capacity is 2.88 MJ/(m³ K). In displacements as large as classical thermal motion's, the cubic forces are 24% of the harmonic ones. The strongest bonds set that figure, which says little of a loosely held atom. Over all the modes, most of which carry little heat, the phonons' widths are on average 10.8% of their frequencies, and would be 6.9% without four-phonon scattering. Four-phonon collisions make 34% of the scattering of those that carry the heat.", "Half of the heat is carried by phonons below 47 cm⁻¹, and nine tenths below 243, in a spectrum that reaches 592. Half is carried by free paths of over 4.8 nm, in modes that hold 0.71% of the heat capacity. Half is carried by phonons that are faster than 2.1 km/s, and half by those that live longer than 2.4 ps. These medians follow whichever modes still carry the heat, so more scattering can raise them.", "By frequency, in steps of 50 cm⁻¹ from zero, the shares of the heat are 52, 17, 11, 8, 3, 2, 1, 2 and 2%, with 3% above 450. By branch, counted from the lowest at each wavevector, the first 6 carry 21, 17, 16, 1, 3 and 2%, and the other 54 together 39%.", "These are the 8 modes with the largest shares of the heat on this mesh of 315 wavevectors, each with its number of equivalent wavevectors, its frequency, speed and lifetime, and their joint share: branch 3 at q = (0, 0, 1/9), ×2, 33 cm⁻¹, 4.8 km/s, 16 ps, 6.0%; branch 1 at q = (1/7, 0, 1/9), ×4, 27 cm⁻¹, 2.5 km/s, 20 ps, 4.4%; branch 3 at q = (1/7, 0, 0), ×2, 40 cm⁻¹, 4.8 km/s, 8.6 ps, 4.4%; branch 2 at q = (0, 1/5, 0), ×2, 23 cm⁻¹, 2.8 km/s, 18 ps, 3.1%; branch 1 at q = (0, 1/5, 0), ×2, 23 cm⁻¹, 2.7 km/s, 17 ps, 2.9%; branch 2 at q = (0, 0, 1/9), ×2, 19 cm⁻¹, 2.7 km/s, 22 ps, 2.8%; branch 1 at q = (0, 0, 1/9), ×2, 16 cm⁻¹, 2.3 km/s, 27 ps, 2.4%; branch 2 at q = (0, 1/5, 1/9), ×4, 27 cm⁻¹, 2.4 km/s, 11 ps, 2.4%. The modes nearest Γ also stand for the longer waves that the mesh misses, so their shares, and those of the lowest frequencies, depend on the mesh. The four-phonon rates are sampled at random, so the lifetime and share of a mode that is scattered mostly that way can be far off.", "It would be 40% higher without four-phonon scattering, the same with one isotope of each element, and the same by relaxation times. Tunnelling between modes gives 44% of it, or 0.68 W/(m K), which is left out of the shares of the heat above. Tunnelling isn't calculated again for any figure in grains, with one isotope or without four-phonon scattering. Our own correction for the longest sound waves, which phono3py's mesh samples poorly, gives 9% of the conductivity. In grains of 100 nm, whose walls scatter every phonon, it is 1.39 W/(m K), or 91% as much.", "At 600 K its phonons are strongly damped. Heat then also shifts their frequencies, which is left out, and can change the value by a third or more.", "A separate calculation of its harmonic spectrum, by frozen waves, found no imaginary mode at its own wavevectors.", "The remaining notes are on the crystal's structure and ground state.", "Another structure of this formula, one from the Materials Project in space group Pna2_1, lies 8 meV per atom below the crystal.", "Without spin–orbit coupling, a wide gap in r²SCAN of an oxide of Bi is typically within about 10% of the measured edge of absorption."]}, "run_times": {"this_property": ["Drawing of randomly displaced supercells: 2 s on 4 vCPUs (AMD EPYC).", "r²SCAN single point, 72 runs: from 8 s (60 atoms, 6 k-points) to 29 s (100 atoms, 4 k-points) on 16 vCPUs, summing to 19 min.", "r²SCAN single point, 2 runs (60 atoms, 4 k-points): 17 to 19 s each on 4 vCPUs (AMD EPYC).", "r²SCAN DFPT permittivity and Born charges with their ground state (20 atoms, 36 k-points, further k-points of its own for the field's response): 21 s on 16 vCPUs (AMD EPYC).", "phono3py and FourPhonon, phonon Boltzmann transport with three-phonon scattering and randomly sampled four-phonon processes, after a fit of force constants to given forces (20 atoms, 315 three-phonon q-points): 6.0 min on 16 vCPUs (AMD EPYC).", "Together these used 6.8 vCPU-hours."]}}